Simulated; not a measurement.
{"formula": "ScAg", "space_group": "Pm-3m", "property": "relaxed structure and ground state", "method": {"name": "r²SCAN+D4", "program": "dft", "in_general": "The crystal is relaxed with density functional theory in a plane-wave PAW code, using r²SCAN+D4, with spin. That is r²SCAN, a meta-GGA functional, with the D4 correction for dispersion forces. DFT starts from a learned potential's guess (PET-MAD or PET-OMat) where that lies near the starting structure, and from the starting structure too where the guess goes far. A few collinear magnetic orders are tried wherever a moment survives, and the relaxation keeps the starting symmetry unless such an order lowers it. All this is at 0 K, for perfectly ordered crystals, without zero-point energy, spin–orbit coupling or a Hubbard U. D4 adds an attraction between pairs of atoms, whose strength goes by their elements, their numbers of neighbours and their estimated charges, and a term for triples. For many elements the pairs' strength can change abruptly with the number of neighbours, which put steps of up to 40 meV per atom in the energies of their measured crystals as we scaled the cells. Such steps turned up with Be, Na, Mg, K, Ca, Cr, Mn, Fe, Co, Ni, Rb, Sr, Tc, Ru, Pd, In, Sn, Cs, Ba, Eu, Re, Os, Tl and Pb, though seldom with some of them. Smaller ones, of up to about 7 meV per atom, also turned up with some of the other elements, most often Mo and W."}, "structure": {"cell": {"a": 3.403}, "sites": [["Sc", "1a", 0, 0, 0], ["Ag", "1b", 0.5, 0.5, 0.5]], "relaxed_in": "r²SCAN+D4", "starting_structure": "a measured one from the Crystallography Open Database", "before_relaxation": {"space_group": "Pm-3m", "cell": {"a": 3.412}, "sites": [["Sc", "1a", 0, 0, 0], ["Ag", "1b", 0.5, 0.5, 0.5]]}}, "values": {"volume_Å3_per_atom": 19.7, "density_g_per_cm3": 6.44, "formation_energy_eV_per_atom": -0.261, "band_gap_eV": 0.0, "magnetic_order": "none"}, "measured": ["Measured at an unlisted temperature: a = 3.412 Å (Transactions of the Metallurgical Society of AIME 224, 1082, 1962; COD 1509537). The relaxed volume is 0.8% smaller."], "notes_on_the_results": {"notes": ["Relaxed ScAg: space group Pm-3m, 2 atoms in the primitive cell, 19.70 Å³ per atom, 6.44 g/cm³", "Neighbours: Sc has 8 Ag at 2.95 Å and 6 Sc at 3.40 Å. Ag has 8 Sc at 2.95 Å and 6 Ag at 3.40 Å.", "Formation energy: −0.261 eV per atom, from hcp Sc (space group P6_3/mmc, ferromagnetic in r²SCAN+D4, unlike the real metal; the moments lower it by about 40 meV per atom) and fcc Ag (space group Fm-3m).", "Magnetism: no moments. No lower state came from starting with parallel or opposed spins.", "Band gap (r²SCAN+D4): none, so it is a metal. The density of states at the Fermi level, averaged over about 0.1 eV, is 0.68 per eV per atom."]}, "run_times": {"this_calculation": ["r²SCAN+D4 single point, 10 runs: from 3 s (2 atoms, 1,372 k-points, spin-polarised, light settings) to 6 s (4 atoms, 864 k-points, spin-polarised, light settings) on 4 vCPUs, summing to 44 s.", "r²SCAN+D4 relaxation, 2 runs (2 atoms): 5 s (2,916 k-points, 5 steps) and 10 s (5,324 k-points, 4 steps) on 4 vCPUs (AMD EPYC).", "r²SCAN+D4 single point with band energies (2 atoms, 1,024 k-points, bands at 190 k-points): 6 s on 4 vCPUs (AMD EPYC).", "Together these used 4.3 vCPU-minutes."]}}